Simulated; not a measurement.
{"formula": "ScIn4", "space_group": "I4/m", "property": "electric field gradients and quadrupole couplings", "method": {"name": "r²SCAN", "program": "dft", "known_error": "In our tests on 74 crystals, 83 quadrupole couplings of various elements lay typically 10% from the measured ones, and within 25% four times in five, though small ones can be far off."}, "notes": ["The gradients are for atoms at rest. Vzz is the tensor's principal value of largest size. A coupling is the size of eQVzz/h, for the isotope's tabulated quadrupole moment Q (Stone, IAEA, INDC(NDS)-0833, 2021).", "Spin–orbit coupling is left out, which can move the gradients at and beside In. In our tests it moved some heavy elements' by next to nothing, and Bi's in Bi₂Se₃ by over half."], "caution": "Some of these results are doubtful; see the notes after them.", "values": {"sites": {"Sc": {"Vzz_1e21_V_per_m2": 0.35, "asymmetry": 0.0, "isotope": "45Sc", "quadrupole_coupling_size_MHz": 1.85, "highest_NQR_line_MHz": 0.396}, "In": {"Vzz_1e21_V_per_m2": 9.92, "asymmetry": 0.55, "Vzz_axis": "at right angles to c", "isotope": "115In", "quadrupole_coupling_size_MHz": 185, "highest_NQR_line_MHz": 30.1}}}, "structure": {"cell": {"a": 7.473, "c": 4.276}, "sites": [["Sc", "2a", 0, 0, 0], ["In", "8h", 0.2016, 0.3938, 0]], "relaxed_in": "r²SCAN", "starting_structure": "a calculated one from the Alexandria database"}, "ground_state": {"method": "r²SCAN", "program": "dft", "energy_above_hull_meV_per_atom": 113, "magnetic_order": "none"}, "notes_on_the_results": {"notes": ["By Löwdin's projections, In's p orbital along the axis of Vzz holds 0.56 electrons, and the two across it 0.72 each on average. These counts move charge from anions to cations, so they compare only between sites with like neighbours, and to about 0.03 electron. In our tests an imbalance of under 0.2 electron followed the gradient poorly.", "At Sc, a coarser mesh of k-points may change the gradient by up to a quarter, or by 0.04 × 10²¹ V/m² where it is small.", "The remaining notes are on the crystal's structure and ground state.", "The crystal lies 113 meV per atom above another structure of this formula, one from our own calculations in space group Im-3m."]}, "run_times": {"this_property": ["r²SCAN single point with electric field gradients, 2 runs (5 atoms): 4 s (2,048 k-points) and 8 s (4,000 k-points) on 16 vCPUs (AMD EPYC).", "r²SCAN single point (5 atoms, 768 k-points): 9 s on 4 vCPUs (AMD EPYC).", "Together these used 3.8 vCPU-minutes."]}}